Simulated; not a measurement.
{"formula": "ZnNiP2O7", "space_group": "P-1", "property": "band gap", "method": {"name": "HSE06, without phonons or spin–orbit coupling", "program": "dft", "known_error": "In our tests on 44 magnetic insulators of 3d metals, HSE06 missed the measured gap, mostly an edge of absorption, by 0.7 eV on average, and was usually too wide."}, "notes": ["Whether the gap is direct is judged in the zone of the magnetic cell, which is twice as large as the crystal's primitive cell and folds its bands.", "Excitations within a partly filled d shell can absorb light far below this gap.", "The remaining notes are on the crystal's structure and ground state.", "r²SCAN+U can choose the wrong magnetic order, or give one to a crystal that really has none."], "caution": "The crystal's structure or ground state is in some doubt; see the notes after the results.", "values": {"band_gap_eV": 5.54, "gap_type": "indirect, but nearly direct", "least_direct_gap_eV": 5.56, "sizes_of_the_largest_moments_within_atomic_spheres_μB": {"Ni": 1.74}}, "structure": {"cell": {"a": 6.115, "b": 6.356, "c": 6.639, "alpha": 67.75, "beta": 79.3, "gamma": 80.77}, "sites": [["Zn", "2i", 0.0584, 0.2224, 0.2799], ["Ni", "2i", 0.3496, 0.4036, 0.7256], ["P", "2i", 0.1459, 0.7097, 0.2684], ["P", "2i", 0.411, 0.859, 0.8268], ["O", "2i", 0.0125, 0.4203, 0.7844], ["O", "2i", 0.0267, 0.8692, 0.3862], ["O", "2i", 0.2553, 0.8814, 0.045], ["O", "2i", 0.2798, 0.7175, 0.7578], ["O", "2i", 0.3278, 0.5419, 0.3865], ["O", "2i", 0.3642, 0.2678, 0.0968], ["O", "2i", 0.4255, 0.102, 0.6785]], "relaxed_in": "r²SCAN+U (U = 2.4 eV on Ni)", "starting_structure": "a calculated one from the Materials Project"}, "ground_state": {"method": "r²SCAN+U", "program": "dft", "energy_above_hull_meV_per_atom": 13, "band_gap_eV": 4.29, "magnetic_order": "antiferromagnetic"}, "notes_on_the_results": {"notes": ["The remaining notes are on the crystal's structure and ground state.", "The crystal lies 13 meV per atom above another structure of this formula, one from the Materials Project in space group P2_1/c."]}, "run_times": {"this_property": ["HSE06 single point with band energies (44 atoms, 12 k-points, bands at 7 k-points, spin-polarised): 84 s on 16 vCPUs (AMD EPYC)."]}}